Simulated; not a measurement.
{"formula": "Rh2Ge3Se3", "space_group": "R-3", "property": "surface energy and band edges", "of": {"face": "(1 0 -1 1)", "terminations": ["GeSe2, with Ge at 0.15 Å beneath it as cut", "Ge2Se2, with GeSe2 at 1.26 Å beneath it as cut"]}, "method": {"name": "r²SCAN on a slab", "program": "dft"}, "notes": ["The slab's two sides differ, so its energy and stress are their means, and any pair of numbers is in the order of the terminations.", "The slab is bare and stoichiometric. A learned potential (PET-OMat) chose its cut."], "caution": "Some of these results are doubtful; see the notes after them.", "structure": {"cell": {"a": 12.125, "c": 14.93}, "sites": [["Rh", "6c", 0, 0, 0.2469], ["Rh", "18f", 0.0011, 0.4973, 0.2491], ["Ge", "18f", 0.0106, 0.174, 0.8391], ["Ge", "18f", 0.0587, 0.6036, 0.106], ["Se", "18f", 0.0242, 0.1866, 0.3338], ["Se", "18f", 0.0509, 0.597, 0.5966]], "relaxed_in": "r²SCAN", "starting_structure": "a calculated one from the Materials Project", "slab": {"atoms": 96, "thickness_A": 25.8, "surface_cell": {"a": 8.59, "b": 8.59, "gamma": 90.2}}}, "values": {"mean_surface_energy_J_per_m2": null, "ionisation_energy_eV": null, "electron_affinity_eV": null}, "ground_state": {"method": "r²SCAN", "program": "dft", "energy_above_hull_meV_per_atom": 0, "magnetic_order": "none"}, "notes_on_the_results": {"notes": ["As cut, the slab has an electric field inside, from a polar cut or from charge that passes between its sides, and it wasn't relaxed. Another termination of this face needn't have one. Such a field tilts a slab's levels, and makes its energy depend on its thickness. So its figures are unreliable, and none is given as a value.", "The cut breaks 5.4 Ge–Se (2.52 to 2.68 Å), 2.7 Rh–Ge (2.39 to 2.42 Å) and 2.7 Rh–Se (2.51 to 2.53 Å) bonds per nm², for the two new faces together.", "The remaining notes are on the crystal's structure and ground state.", "At its size, the gap in r²SCAN is typically 20 to 40% too narrow, by our tests, and can be under half the real one."], "on_the_method": {"known_error": "None applies, since it gives no value."}}, "run_times": {"this_property": ["The learned potential PET-OMat, first guess at the structure, which DFT may not use (32 atoms): 7 s on 4 vCPUs (AMD EPYC).", "The learned potential PET-OMat, screening and relaxations of candidate slabs, 3 runs (at most 128 atoms): from 2.3 min (1 face) to 10 min (14 faces) on 16 vCPUs, summing to 16 min.", "r²SCAN single point, 37 runs: from 35 s (64 atoms, 4 k-points, cell with vacuum) to 17 min (96 atoms, 35 k-points, cell with vacuum) on 16 vCPUs (Intel Xeon), summing to 3.4 h.", "r²SCAN single point, 2 runs (32 atoms): 42 s (4×4×4 k-mesh) and 7.7 min (392 k-points) on 4 vCPUs (Intel Xeon).", "r²SCAN relaxation in a fixed cell, 18 runs (cell with vacuum): from 1.8 min (64 atoms, 6 k-points, 9 steps) to 14 min (96 atoms, 15 k-points, 6 steps) on 16 vCPUs, summing to 97 min.", "HSE06 single point with band energies (32 atoms, 32 k-points, bands at 1 k-point): 96 s on 32 vCPUs (Intel Xeon).", "HSE06 single point (32 atoms, 32 k-points): 3.3 min on 32 vCPUs (AMD EPYC).", "r²SCAN single point with band energies, 5 runs: from 14 s (32 atoms, 32 k-points, bands at 1 k-point) to 12 min (96 atoms, 12 k-points, bands at 17 k-points, cell with vacuum) on 16 vCPUs (Intel Xeon), summing to 35 min.", "HSE06 single point, 7 runs (64 atoms, cell with vacuum): from 6.0 min (4 k-points) to 24 min (9 k-points) on 16 vCPUs (Intel Xeon), summing to 98 min.", "Together these used 124 vCPU-hours.", "These runs were for 9 cuts of its faces together."]}}